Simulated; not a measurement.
{"material": "amorphous Sr₀.₈Al₀.₂O₁.₁ on Si₃Ge", "family": "amorphous insulators on silicon, germanium and other cubic channels", "design": {"channel": "Si3Ge", "host": "Sr", "guest": "Al", "share": 0.2, "nitrogen": 0}, "what": "one periodic stack of amorphous Sr₀.₈Al₀.₂O₁.₁ and Si₃Ge(001), with two interfaces", "formula": "Al12Sr48Ge24O82Si64", "method": "A stack is periodic, with two abrupt interfaces on Si₃Ge(001), and has no native oxide, interlayer, hydrogen or fixed charge. The insulator has just enough extra anions to take the electrons of the faces' cut bonds. The channel is an unstrained, ordered cell of eight atoms, and not a random alloy. The insulator was melted and quenched between the faces by the learned potential PET-MAD, with every mass set to 25 u, under restraints that keep the channel whole, its back bonds free of anions, the anions apart and the film unpolarised. Then r²SCAN relaxed it for up to about eight steps at one k-point, with the channel's inner planes held, and lined up the two sides by the potentials at their atoms. The insulator's edges are medians over 6 cells of the glass alone, which PET-MAD quenched and r²SCAN relaxed. They are from PBE0 with 1/ε∞ of exact exchange, in one snapshot of PET-MAD's zero-point and 300 K vibrations. The channel's edges are HSE06's at r²SCAN's lattice, with the valence edge raised as spin–orbit coupling raises r²SCAN's. The code is our DFT code, but for the channel's lattice and spin–orbit shift and the glass's ε∞, which are VASP's.", "check_against_measurements": {"summary": "This method failed its check, against internal photoemission from one group on 12 channels and photoemission from seven groups on silicon. Between channels, a change in the insulator's conduction edge over the channel's valence edge was 0.68 eV off (root mean square), where 0.5 was allowed and predicting no change gives 0.70. A change of insulator was 0.69 eV off for electrons, against 0.64, and 0.87 for holes, against 0.92. Without silica, both were about twice as far off as predicting no change. Against internal photoemission, the conduction edges of insulators other than silica lay 0.5 eV too low on silicon, on average, and 0.5 eV too high on germanium. Barriers for holes were 0.7 eV too high on average, and Al₂O₃'s and HfO₂'s on silicon 0.9 to 2.3 eV too high. Nine of the alloy channels weren't compared, SiGe among them. The channel's gap, which the barrier for electrons subtracts, is unchecked, as are the density, the permittivity and the bonds.", "properties": {}}, "caveats": ["The potential feels no long-range field, and it sets where the ions near the interface end up, and so the interface's dipole. Melting eight pairs again in r²SCAN moved their mean barriers by up to 0.7 eV, and the standard errors leave that out.", "A stack has a gap if r²SCAN gives it over 0.3 eV at its one k-point. The others are averaged in, and the mean is unsound if they are the majority.", "By our own rule, a cell is partly crystallised if its cations' strongest Bragg peak is over half a perfect crystal's. Glassy ones have 0.15 to 0.4 of it, and some lie between.", "The hybrid's gaps of these glasses can miss those of real films by about 2 eV either way. Silica's is 9.9 eV against a measured 8.9 (Afanas'ev and Stesmans, 2000)."], "this_stack": {"electron_barrier_ev": 1.373, "hole_barrier_ev": 2.683, "r2scan_gap_at_one_k_point_ev": 0.667}, "mean_of_all_stacks": {"electron_barrier_ev": 1.481, "hole_barrier_ev": 2.576, "percent_with_a_gap": 100.0}, "partly_crystallised": false, "strongest_bragg_peak_of_the_cations": 0.169, "mean_atom_of_the_channel_faces": {"bonds_to_insulator_anions": 2.125, "bonds_to_insulator_cations": 0.062, "bonds_along_the_face": 0.0, "share_with_under_four_bonds": 0.0}, "largest_force_left_ev_angstrom": 0.106, "quench_ps": 14.1, "structure_from_learned_potential": {"lattice_angstrom": [[10.99, 0.0, 0.0], [0.0, 10.99, 0.0], [0.0, 0.0, 36.179]], "sites_fractional": [["Si", 0.9829, 0.9782, 0.3741], ["Si", 0.3418, 0.2459, 0.4092], ["Si", 0.0337, 0.5049, 0.3827], ["Si", 0.2279, 0.7191, 0.3809], ["Si", 0.525, 0.0116, 0.374], ["Si", 0.729, 0.2165, 0.381], ["Si", 0.4728, 0.4749, 0.3805], ["Si", 0.7801, 0.7671, 0.3815], ["Ge", 0.1387, 0.3518, 0.3464], ["Si", 0.3749, 0.1375, 0.348], ["Ge", 0.1264, 0.8633, 0.3409], ["Si", 0.3725, 0.6192, 0.3425], ["Ge", 0.6189, 0.3644, 0.3441], ["Si", 0.8767, 0.1277, 0.3407], ["Ge", 0.6308, 0.8614, 0.3407], ["Si", 0.8855, 0.6186, 0.3451], ["Si", 0.0017, 0.2539, 0.3041], ["Ge", 0.2537, 0.0051, 0.3062], ["Si", 0.9966, 0.7435, 0.3032], ["Ge", 0.2436, 0.493, 0.3046], ["Si", 0.4943, 0.247, 0.3043], ["Ge", 0.7511, 0.9994, 0.3028], ["Si", 0.4964, 0.7438, 0.3039], ["Ge", 0.7504, 0.499, 0.3061], ["Si", 0.1236, 0.1264, 0.2658], ["Si", 0.3764, 0.3736, 0.2658], ["Si", 0.1236, 0.6264, 0.2658], ["Si", 0.3764, 0.8736, 0.2658], ["Si", 0.6236, 0.1264, 0.2658], ["Si", 0.8764, 0.3736, 0.2658], ["Si", 0.6236, 0.6264, 0.2658], ["Si", 0.8764, 0.8736, 0.2658], ["Si", 0.9986, 0.0014, 0.2287], ["Si", 0.2514, 0.2486, 0.2287], ["Si", 0.9986, 0.5014, 0.2287], ["Si", 0.2514, 0.7486, 0.2287], ["Si", 0.4986, 0.0014, 0.2287], ["Si", 0.7514, 0.2486, 0.2287], ["Si", 0.4986, 0.5014, 0.2287], ["Si", 0.7514, 0.7486, 0.2287], ["Ge", 0.1236, 0.3736, 0.1907], ["Si", 0.3764, 0.1264, 0.1907], ["Ge", 0.1236, 0.8736, 0.1907], ["Si", 0.3764, 0.6264, 0.1907], ["Ge", 0.6236, 0.3736, 0.1907], ["Si", 0.8764, 0.1264, 0.1907], ["Ge", 0.6236, 0.8736, 0.1907], ["Si", 0.8764, 0.6264, 0.1907], ["Si", 0.9986, 0.2486, 0.1519], ["Ge", 0.2514, 0.0014, 0.1519], ["Si", 0.9986, 0.7486, 0.1519], ["Ge", 0.2514, 0.5014, 0.1519], ["Si", 0.4986, 0.2486, 0.1519], ["Ge", 0.7514, 0.0014, 0.1519], ["Si", 0.4986, 0.7486, 0.1519], ["Ge", 0.7514, 0.5014, 0.1519], ["Si", 0.1236, 0.1264, 0.1139], ["Si", 0.3764, 0.3736, 0.1139], ["Si", 0.1236, 0.6264, 0.1139], ["Si", 0.3764, 0.8736, 0.1139], ["Si", 0.6236, 0.1264, 0.1139], ["Si", 0.8764, 0.3736, 0.1139], ["Si", 0.6236, 0.6264, 0.1139], ["Si", 0.8764, 0.8736, 0.1139], ["Si", 0.9953, 0.0056, 0.0751], ["Si", 0.2483, 0.2546, 0.0766], ["Si", 0.0047, 0.4951, 0.0769], ["Si", 0.2452, 0.7558, 0.0764], ["Si", 0.4978, 0.0046, 0.0784], ["Si", 0.7564, 0.2475, 0.0751], ["Si", 0.4977, 0.5046, 0.076], ["Si", 0.7495, 0.75, 0.0771], ["Ge", 0.1155, 0.3612, 0.035], ["Si", 0.3855, 0.1406, 0.0413], ["Ge", 0.1159, 0.8791, 0.0358], ["Si", 0.3731, 0.6355, 0.0395], ["Ge", 0.6313, 0.3822, 0.0387], ["Si", 0.8888, 0.1355, 0.0335], ["Ge", 0.6209, 0.8775, 0.041], ["Si", 0.8855, 0.6311, 0.0422], ["Si", 0.9813, 0.2717, 0.9831], ["Ge", 0.2645, 0.0107, 0.0038], ["Si", 0.0108, 0.7279, 0.9996], ["Ge", 0.2336, 0.5194, 0.0012], ["Si", 0.5275, 0.2398, 0.0011], ["Ge", 0.7363, 0.0121, 0.0009], ["Si", 0.4715, 0.7855, 0.0032], ["Ge", 0.7797, 0.5001, 0.0009], ["O", 0.1441, 0.995, 0.4878], ["Sr", 0.117, 0.7803, 0.6954], ["Sr", 0.4937, 0.5301, 0.5564], ["Sr", 0.594, 0.0874, 0.7586], ["O", 0.8087, 0.9466, 0.4847], ["O", 0.9255, 0.1795, 0.948], ["O", 0.7681, 0.1628, 0.8072], ["O", 0.7592, 0.9361, 0.7557], ["Sr", 0.47, 0.0869, 0.6729], ["Sr", 0.23, 0.6489, 0.476], ["O", 0.7689, 0.264, 0.4216], ["O", 0.3258, 0.0551, 0.5437], ["O", 0.4754, 0.9524, 0.412], ["O", 0.6695, 0.1006, 0.642], ["Sr", 0.0331, 0.5594, 0.9244], ["Al", 0.7866, 0.1319, 0.6096], ["O", 0.3132, 0.9588, 0.8305], ["O", 0.1588, 0.3784, 0.6466], ["O", 0.2547, 0.0864, 0.9606], ["Sr", 0.9323, 0.0784, 0.7618], ["O", 0.2987, 0.8063, 0.5252], ["O", 0.6234, 0.1324, 0.9888], ["Sr", 0.51, 0.9983, 0.9417], ["O", 0.4263, 0.3603, 0.6236], ["Sr", 0.9342, 0.0443, 0.5284], ["Sr", 0.2638, 0.9963, 0.4312], ["Sr", 0.9744, 0.918, 0.6191], ["O", 0.4138, 0.5383, 0.77], ["O", 0.0137, 0.9168, 0.7952], ["Al", 0.4391, 0.9823, 0.8594], ["O", 0.5675, 0.0556, 0.839], ["O", 0.5292, 0.2734, 0.7986], ["Al", 0.2753, 0.5826, 0.7474], ["O", 0.7503, 0.2747, 0.5883], ["Sr", 0.2852, 0.5726, 0.639], ["O", 0.2416, 0.3041, 0.5729], ["Al", 0.6287, 0.2033, 0.8304], ["O", 0.1501, 0.6376, 0.8756], ["O", 0.8348, 0.4838, 0.6568], ["O", 0.2997, 0.6401, 0.7023], ["O", 0.4694, 0.8814, 0.6437], ["Sr", 0.6441, 0.8601, 0.6044], ["O", 0.499, 0.8685, 0.8884], ["O", 0.6403, 0.0981, 0.3892], ["Sr", 0.682, 0.7412, 0.9129], ["O", 0.29, 0.5122, 0.955], ["Sr", 0.3053, 0.311, 0.9236], ["Sr", 0.4439, 0.4131, 0.4713], ["O", 0.435, 0.9674, 0.7294], ["Sr", 0.1109, 0.7043, 0.5631], ["O", 0.8757, 0.3775, 0.9839], ["Sr", 0.7427, 0.33, 0.9237], ["O", 0.0321, 0.6994, 0.4974], ["O", 0.0496, 0.4856, 0.5601], ["O", 0.1047, 0.931, 0.5628], ["O", 0.2242, 0.176, 0.7633], ["Al", 0.1201, 0.2994, 0.7618], ["Sr", 0.5125, 0.5244, 0.9587], ["Al", 0.8061, 0.6374, 0.6716], ["O", 0.5335, 0.8636, 0.4845], ["O", 0.1951, 0.4362, 0.7463], ["O", 0.5593, 0.7432, 0.5531], ["O", 0.1241, 0.1519, 0.8949], ["Sr", 0.9765, 0.8574, 0.4551], ["Sr", 0.9912, 0.2294, 0.4319], ["O", 0.9779, 0.4569, 0.4218], ["Sr", 0.7491, 0.3232, 0.522], ["Sr", 0.3371, 0.7144, 0.9071], ["Al", 0.0202, 0.2535, 0.9136], ["Sr", 0.0914, 0.8342, 0.8516], ["Al", 0.2749, 0.2962, 0.6219], ["O", 0.7363, 0.7245, 0.4225], ["O", 0.2162, 0.2255, 0.4319], ["O", 0.5397, 0.5262, 0.4172], ["Al", 0.2199, 0.9472, 0.528], ["O", 0.734, 0.5412, 0.9556], ["O", 0.4896, 0.2979, 0.9618], ["O", 0.9393, 0.3658, 0.8913], ["O", 0.0726, 0.321, 0.8074], ["O", 0.8804, 0.8769, 0.3895], ["O", 0.4473, 0.6294, 0.4928], ["Al", 0.2038, 0.4467, 0.5531], ["O", 0.2761, 0.7738, 0.4201], ["O", 0.9357, 0.152, 0.6283], ["O", 0.4466, 0.2052, 0.4384], ["O", 0.5657, 0.2674, 0.7107], ["O", 0.3616, 0.3916, 0.3992], ["O", 0.8637, 0.8446, 0.8773], ["Al", 0.2265, 0.0407, 0.914], ["Sr", 0.2515, 0.9455, 0.7694], ["Sr", 0.8636, 0.3639, 0.825], ["O", 0.3127, 0.3747, 0.8601], ["O", 0.668, 0.6469, 0.6975], ["O", 0.3681, 0.0845, 0.8938], ["Sr", 0.7925, 0.9127, 0.6924], ["O", 0.2886, 0.5657, 0.5725], ["O", 0.1693, 0.897, 0.9113], ["Sr", 0.5038, 0.4581, 0.8429], ["O", 0.7656, 0.5154, 0.4925], ["Sr", 0.197, 0.2143, 0.5065], ["O", 0.809, 0.7653, 0.6403], ["O", 0.9674, 0.2486, 0.4999], ["Sr", 0.7706, 0.9432, 0.8265], ["O", 0.5331, 0.3341, 0.5254], ["O", 0.0074, 0.2691, 0.7287], ["O", 0.8073, 0.5376, 0.7868], ["O", 0.1142, 0.6271, 0.9883], ["O", 0.9309, 0.6692, 0.7034], ["Sr", 0.0887, 0.156, 0.6757], ["O", 0.2289, 0.4372, 0.5042], ["O", 0.0471, 0.0226, 0.412], ["Sr", 0.9857, 0.4856, 0.4951], ["Sr", 0.6459, 0.4965, 0.7472], ["Sr", 0.9425, 0.9446, 0.9301], ["O", 0.3762, 0.8939, 0.99], ["Sr", 0.4823, 0.7728, 0.7014], ["O", 0.5233, 0.5817, 0.8973], ["Sr", 0.2942, 0.9315, 0.6076], ["O", 0.129, 0.6158, 0.3957], ["O", 0.2837, 0.1417, 0.6368], ["O", 0.1568, 0.7672, 0.6302], ["Sr", 0.6175, 0.0449, 0.4586], ["Sr", 0.726, 0.7437, 0.5003], ["O", 0.8014, 0.0017, 0.5811], ["O", 0.7335, 0.9498, 0.9558], ["Sr", 0.4631, 0.2003, 0.57], ["O", 0.0891, 0.3264, 0.9532], ["Al", 0.4556, 0.7737, 0.5165], ["Sr", 0.0199, 0.463, 0.6988], ["Sr", 0.9257, 0.7173, 0.7692], ["Sr", 0.6429, 0.3405, 0.6524], ["Sr", 0.9527, 0.3707, 0.6078], ["Sr", 0.2421, 0.1881, 0.8344], ["O", 0.9425, 0.7543, 0.9617], ["O", 0.5244, 0.7437, 0.9639], ["O", 0.0028, 0.9663, 0.6939], ["O", 0.6626, 0.3111, 0.8643], ["Sr", 0.1846, 0.5086, 0.8253], ["Sr", 0.7564, 0.4945, 0.4265], ["Sr", 0.3961, 0.319, 0.7488], ["Sr", 0.5045, 0.7423, 0.4289], ["O", 0.1691, 0.6829, 0.7687]]}, "structure_after_r2scan": {"lattice_angstrom": [[10.99, 0.0, 0.0], [0.0, 10.99, 0.0], [0.0, 0.0, 36.179]], "sites_fractional": [["Si", 0.983, 0.9765, 0.3735], ["Si", 0.3495, 0.2419, 0.4085], ["Si", 0.0318, 0.5025, 0.3811], ["Si", 0.2284, 0.7158, 0.38], ["Si", 0.5282, 0.0086, 0.3741], ["Si", 0.7315, 0.2132, 0.3801], ["Si", 0.4741, 0.4722, 0.3799], ["Si", 0.7808, 0.7647, 0.3803], ["Ge", 0.139, 0.346, 0.3466], ["Si", 0.3804, 0.1339, 0.3479], ["Ge", 0.1275, 0.8624, 0.3407], ["Si", 0.3735, 0.6168, 0.342], ["Ge", 0.6201, 0.3619, 0.3438], ["Si", 0.8789, 0.1267, 0.3399], ["Ge", 0.6308, 0.8584, 0.3404], ["Si", 0.8859, 0.6171, 0.3445], ["Si", 0.0019, 0.2548, 0.3035], ["Ge", 0.2552, 0.0053, 0.3062], ["Si", 0.9969, 0.7434, 0.3029], ["Ge", 0.2418, 0.4907, 0.3045], ["Si", 0.4949, 0.2461, 0.3038], ["Ge", 0.7509, 0.9987, 0.3027], ["Si", 0.4958, 0.7427, 0.3035], ["Ge", 0.75, 0.4985, 0.3057], ["Si", 0.1236, 0.1264, 0.2658], ["Si", 0.3764, 0.3736, 0.2658], ["Si", 0.1236, 0.6264, 0.2658], ["Si", 0.3764, 0.8736, 0.2658], ["Si", 0.6236, 0.1264, 0.2658], ["Si", 0.8764, 0.3736, 0.2658], ["Si", 0.6236, 0.6264, 0.2658], ["Si", 0.8764, 0.8736, 0.2658], ["Si", 0.9986, 0.0014, 0.2287], ["Si", 0.2514, 0.2486, 0.2287], ["Si", 0.9986, 0.5014, 0.2287], ["Si", 0.2514, 0.7486, 0.2287], ["Si", 0.4986, 0.0014, 0.2287], ["Si", 0.7514, 0.2486, 0.2287], ["Si", 0.4986, 0.5014, 0.2287], ["Si", 0.7514, 0.7486, 0.2287], ["Ge", 0.1236, 0.3736, 0.1907], ["Si", 0.3764, 0.1264, 0.1907], ["Ge", 0.1236, 0.8736, 0.1907], ["Si", 0.3764, 0.6264, 0.1907], ["Ge", 0.6236, 0.3736, 0.1907], ["Si", 0.8764, 0.1264, 0.1907], ["Ge", 0.6236, 0.8736, 0.1907], ["Si", 0.8764, 0.6264, 0.1907], ["Si", 0.9986, 0.2486, 0.1519], ["Ge", 0.2514, 0.0014, 0.1519], ["Si", 0.9986, 0.7486, 0.1519], ["Ge", 0.2514, 0.5014, 0.1519], ["Si", 0.4986, 0.2486, 0.1519], ["Ge", 0.7514, 0.0014, 0.1519], ["Si", 0.4986, 0.7486, 0.1519], ["Ge", 0.7514, 0.5014, 0.1519], ["Si", 0.1236, 0.1264, 0.1139], ["Si", 0.3764, 0.3736, 0.1139], ["Si", 0.1236, 0.6264, 0.1139], ["Si", 0.3764, 0.8736, 0.1139], ["Si", 0.6236, 0.1264, 0.1139], ["Si", 0.8764, 0.3736, 0.1139], ["Si", 0.6236, 0.6264, 0.1139], ["Si", 0.8764, 0.8736, 0.1139], ["Si", 0.9959, 0.0043, 0.0752], ["Si", 0.2492, 0.254, 0.0761], ["Si", 0.0042, 0.4947, 0.0766], ["Si", 0.2452, 0.7551, 0.0763], ["Si", 0.4991, 0.0036, 0.0783], ["Si", 0.7557, 0.2476, 0.0754], ["Si", 0.4982, 0.5043, 0.0761], ["Si", 0.7494, 0.7499, 0.0768], ["Ge", 0.1185, 0.3638, 0.0343], ["Si", 0.3857, 0.1376, 0.0408], ["Ge", 0.1152, 0.8769, 0.0355], ["Si", 0.3745, 0.6355, 0.0392], ["Ge", 0.6297, 0.3808, 0.0384], ["Si", 0.8876, 0.1345, 0.0341], ["Ge", 0.621, 0.8776, 0.0403], ["Si", 0.8838, 0.629, 0.0416], ["Si", 0.9845, 0.2687, 0.9853], ["Ge", 0.2654, 0.0055, 0.0043], ["Si", 0.0107, 0.7243, 0.9991], ["Ge", 0.2336, 0.5218, 0.0011], ["Si", 0.5269, 0.2382, 0.0007], ["Ge", 0.7369, 0.0139, 0.0008], ["Si", 0.4721, 0.7856, 0.0029], ["Ge", 0.7798, 0.496, 1.0], ["O", 0.142, 0.9917, 0.488], ["Sr", 0.0975, 0.7693, 0.6943], ["Sr", 0.4835, 0.5239, 0.5581], ["Sr", 0.5873, 0.0763, 0.76], ["O", 0.8069, 0.9405, 0.4851], ["O", 0.9259, 0.1714, 0.9508], ["O", 0.7601, 0.1513, 0.8157], ["O", 0.7606, 0.9334, 0.7603], ["Sr", 0.4648, 0.064, 0.6748], ["Sr", 0.2267, 0.6435, 0.4757], ["O", 0.775, 0.2629, 0.4199], ["O", 0.322, 0.0488, 0.545], ["O", 0.475, 0.9509, 0.4119], ["O", 0.6709, 0.0602, 0.6455], ["Sr", 0.9986, 0.5445, 0.9271], ["Al", 0.7732, 0.1184, 0.6115], ["O", 0.305, 0.9367, 0.8353], ["O", 0.1517, 0.3711, 0.6471], ["O", 0.2441, 0.0824, 0.9616], ["Sr", 0.9269, 0.0794, 0.7725], ["O", 0.2949, 0.8006, 0.5244], ["O", 0.6286, 0.1377, 0.9863], ["Sr", 0.5168, 0.9934, 0.9412], ["O", 0.4185, 0.3678, 0.6237], ["Sr", 0.9302, 0.0396, 0.5293], ["Sr", 0.2604, 0.9914, 0.4308], ["Sr", 0.9602, 0.907, 0.6192], ["O", 0.4176, 0.5467, 0.765], ["O", 0.0395, 0.9145, 0.7927], ["Al", 0.4354, 0.9862, 0.8585], ["O", 0.5207, 0.0841, 0.8287], ["O", 0.5685, 0.3155, 0.7955], ["Al", 0.2654, 0.576, 0.7502], ["O", 0.7236, 0.2616, 0.5929], ["Sr", 0.2748, 0.5706, 0.6389], ["O", 0.2382, 0.3002, 0.5736], ["Al", 0.6182, 0.2144, 0.8304], ["O", 0.1273, 0.6219, 0.8793], ["O", 0.8426, 0.4754, 0.6571], ["O", 0.2702, 0.6291, 0.7037], ["O", 0.4495, 0.8535, 0.645], ["Sr", 0.6316, 0.8497, 0.6073], ["O", 0.5486, 0.899, 0.8811], ["O", 0.6453, 0.0931, 0.3889], ["Sr", 0.683, 0.7396, 0.9133], ["O", 0.2938, 0.5047, 0.9558], ["Sr", 0.3011, 0.3039, 0.9242], ["Sr", 0.4435, 0.41, 0.4713], ["O", 0.4426, 0.9404, 0.731], ["Sr", 0.1032, 0.6984, 0.5621], ["O", 0.8804, 0.3778, 0.9828], ["Sr", 0.7336, 0.3008, 0.9287], ["O", 0.0263, 0.6933, 0.4966], ["O", 0.0402, 0.4774, 0.5601], ["O", 0.0998, 0.9242, 0.5625], ["O", 0.2378, 0.1713, 0.7663], ["Al", 0.1223, 0.2836, 0.7632], ["Sr", 0.514, 0.5243, 0.9585], ["Al", 0.7951, 0.6214, 0.6745], ["O", 0.5333, 0.8574, 0.4851], ["O", 0.1923, 0.4262, 0.7516], ["O", 0.5543, 0.7347, 0.5535], ["O", 0.1175, 0.1395, 0.896], ["Sr", 0.973, 0.8545, 0.4548], ["Sr", 0.9962, 0.2288, 0.4315], ["O", 0.9774, 0.4557, 0.4208], ["Sr", 0.7437, 0.3205, 0.5256], ["Sr", 0.3013, 0.6954, 0.9138], ["Al", 0.0161, 0.243, 0.9154], ["Sr", 0.0867, 0.8248, 0.8521], ["Al", 0.2715, 0.2937, 0.6228], ["O", 0.7365, 0.7211, 0.4212], ["O", 0.2257, 0.2188, 0.4323], ["O", 0.5395, 0.5248, 0.4167], ["Al", 0.2169, 0.9413, 0.5281], ["O", 0.737, 0.5337, 0.9537], ["O", 0.4872, 0.2967, 0.9614], ["O", 0.9287, 0.35, 0.8927], ["O", 0.0568, 0.294, 0.8076], ["O", 0.8792, 0.8762, 0.3885], ["O", 0.4427, 0.6241, 0.4925], ["Al", 0.1955, 0.4412, 0.5535], ["O", 0.2756, 0.7691, 0.4196], ["O", 0.926, 0.1437, 0.6267], ["O", 0.4594, 0.209, 0.4369], ["O", 0.5502, 0.2394, 0.7099], ["O", 0.3623, 0.3888, 0.398], ["O", 0.8611, 0.8441, 0.8765], ["Al", 0.2224, 0.0307, 0.9156], ["Sr", 0.2553, 0.9257, 0.7726], ["Sr", 0.8537, 0.3576, 0.8291], ["O", 0.3029, 0.3642, 0.8585], ["O", 0.6488, 0.5919, 0.6947], ["O", 0.3643, 0.0739, 0.8956], ["Sr", 0.7867, 0.9182, 0.6942], ["O", 0.2779, 0.5626, 0.5722], ["O", 0.1673, 0.886, 0.9128], ["Sr", 0.4923, 0.4622, 0.8468], ["O", 0.7614, 0.5086, 0.4932], ["Sr", 0.1957, 0.2086, 0.5077], ["O", 0.7904, 0.7561, 0.646], ["O", 0.9624, 0.2439, 0.5005], ["Sr", 0.7248, 0.9371, 0.8347], ["O", 0.5281, 0.3289, 0.5262], ["O", 0.0117, 0.2532, 0.7295], ["O", 0.8131, 0.5437, 0.7949], ["O", 0.1157, 0.6273, 0.9851], ["O", 0.9118, 0.6575, 0.7085], ["Sr", 0.081, 0.1479, 0.6745], ["O", 0.2222, 0.4322, 0.5046], ["O", 0.0447, 0.0212, 0.4118], ["Sr", 0.9814, 0.4784, 0.4947], ["Sr", 0.6468, 0.4965, 0.7566], ["Sr", 0.943, 0.94, 0.9303], ["O", 0.3743, 0.8899, 0.9879], ["Sr", 0.4722, 0.7407, 0.7033], ["O", 0.5026, 0.5948, 0.8981], ["Sr", 0.2805, 0.9253, 0.6087], ["O", 0.1292, 0.6122, 0.3938], ["O", 0.2858, 0.1385, 0.6369], ["O", 0.1399, 0.7571, 0.6293], ["Sr", 0.6177, 0.0399, 0.4589], ["Sr", 0.7237, 0.7392, 0.5021], ["O", 0.7885, 0.9937, 0.5801], ["O", 0.7367, 0.9529, 0.9555], ["Sr", 0.4602, 0.1964, 0.572], ["O", 0.0883, 0.322, 0.953], ["Al", 0.4525, 0.7673, 0.5165], ["Sr", 0.0191, 0.4551, 0.7017], ["Sr", 0.9228, 0.7222, 0.7735], ["Sr", 0.6285, 0.3543, 0.6577], ["Sr", 0.9466, 0.3612, 0.6091], ["Sr", 0.2313, 0.1722, 0.8356], ["O", 0.9362, 0.7508, 0.962], ["O", 0.5284, 0.7451, 0.9637], ["O", 0.9971, 0.9546, 0.6863], ["O", 0.6387, 0.3026, 0.8701], ["Sr", 0.157, 0.4932, 0.8278], ["Sr", 0.7555, 0.4905, 0.4267], ["Sr", 0.4012, 0.3209, 0.751], ["Sr", 0.5044, 0.7401, 0.4288], ["O", 0.1643, 0.6682, 0.7759]]}, "definitions": "The barrier for holes is the channel's valence edge less the insulator's, and that for electrons is the insulator's conduction edge less the channel's. By our own rule, the glass's valence edge passes over one filled level for every 20 anions, which in oxides usually puts it 0.2 to 0.7 eV under the highest, and with nitrogen can put it further. Its conduction edge passes over up to as many empty levels that are spread over fewer than ten atoms.", "run_times": ["r²SCAN and HSE06 on the channel's crystal in our DFT code (8 atoms): 120 s on 16 vCPUs (Intel Xeon).", "melt, quench and vibrations of the glass with PET-MAD, 6 runs (105 atoms): 1,555 to 2,218 s each on 4 vCPUs (AMD EPYC).", "r²SCAN relaxation of the glass in our DFT code, 6 runs (105 atoms): 125 to 516 s each on 16 vCPUs (AMD EPYC, Intel Xeon).", "levels of the glass in our DFT code, once with HSE06 and twice with dielectric-dependent PBE0, 6 runs (105 atoms): 268 to 539 s each on 16 vCPUs (AMD EPYC, Intel Xeon).", "melt and quench of the insulator on the channel with PET-MAD, 10 runs (230 atoms): 908 to 1,190 s each on 16 vCPUs (AMD EPYC, Intel Xeon).", "r²SCAN relaxation of the stack in our DFT code, 10 runs (230 atoms): 244 to 304 s each on 16 vCPUs (AMD EPYC, Intel Xeon)."]}